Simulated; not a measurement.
{"formula": "MnRhPt2", "space_group": "Cmmm", "property": "electric field gradients and quadrupole couplings", "method": {"name": "r²SCAN", "program": "our DFT code", "known_error": "These runs use our DFT code's usual PAW data, as the ground state did."}, "notes": ["The gradients are for atoms at rest. Vzz is the tensor's principal value of largest size. A coupling is the size of eQVzz/h, for the isotope's tabulated quadrupole moment Q (Stone, IAEA, INDC(NDS)-0833, 2021).", "Spin–orbit coupling is left out, which can move the gradients at and beside Pt. In our tests it moved some heavy elements' by next to nothing, and Bi's in Bi₂Se₃ by over half.", "We haven't compared a gradient at Pt with measurement, so the known error doesn't cover it.", "The gradients are those of the magnetic state, whose order, uneven filling of the orbitals or slight distortion can give a site a gradient or an asymmetry that the structure's symmetry forbids. Where it makes a site's atoms differ, the largest is given. An NQR line leaves out the hyperfine field of that order, which would split it.", "The remaining notes are on the crystal's structure and ground state.", "r²SCAN can give a metal moments that are too large, or that the real one lacks, and can choose the wrong order."], "caution": "Some of these results are doubtful; see the notes after them.", "values": {"sites": {"Mn": {"Vzz_1e21_V_per_m2": 3.01, "asymmetry": 0.25, "isotope": "55Mn", "quadrupole_coupling_size_MHz": 24.0, "highest_NQR_line_MHz": 7.11}, "Rh": {"Vzz_1e21_V_per_m2": 2.5, "asymmetry": 0.41}, "Pt": {"Vzz_1e21_V_per_m2": 5.02, "asymmetry": 0.33, "Vzz_axis": "at 37° to its shortest bond (to Mn)"}}}, "structure": {"cell": {"a": 5.484, "b": 7.709, "c": 2.757}, "sites": [["Mn", "2a", 0, 0, 0], ["Rh", "2b", 0.5, 0, 0], ["Pt", "4f", 0.25, 0.25, 0.5]], "relaxed_in": "r²SCAN", "starting_structure": "a calculated one from the Alexandria database"}, "ground_state": {"method": "r²SCAN", "program": "our DFT code", "energy_above_hull_meV_per_atom": 12, "magnetic_order": "antiferromagnetic"}, "repeats": [{"of": "a calculation of field gradients", "report": ["Electric field gradients at Pt, by VASP in r²SCAN, for the crystal at rest. Vzz is the tensor's principal value of largest size, in 10²¹ V/m², and η its asymmetry. Every atom is held where it was in our DFT code's calculation of the field gradients.", "Pt: Vzz = +8.66 at 33° to its shortest bond (to Mn) and η = 0.23.", "Vzz at other sites: Mn +2.89, Rh +2.08.", "Spin–orbit coupling is left out, which can move the gradients at and beside Pt.", "The number of sites follows from the structure, which the repeat holds, so it isn't checked.", "In our repeats of about 150 crystals, VASP's gradients of over 10²¹ V/m² at Os to Hg differed in size from those of our DFT code by a median 19%, and were the larger four times in five."]}], "notes_on_the_results": {"notes": ["By Löwdin's projections in our DFT code, Pt's d orbitals hold 8.99 electrons, and dxy + dx²−y² − (dxz + dyz)/2 − dz² is −0.09, with z along the axis of Vzz. These counts move charge from anions to cations, so they compare only between sites with like neighbours, and to about 0.03 electron. A positive imbalance makes Vzz more positive, but uneven p orbitals, which aren't counted, often outweigh it.", "The gradient at Pt is what is left of large parts that cancel.", "At Mn and Rh, a coarser mesh of k-points may change the gradient by up to a quarter, or by 0.04 × 10²¹ V/m² where it is small."]}, "run_times": {"this_property": ["Our DFT code, r²SCAN single point with electric field gradients (8 atoms, 3,456 k-points, spin-polarised): 89 s on 16 vCPUs (Intel Xeon).", "Our DFT code, r²SCAN single point with electric field gradients on a coarser k-mesh as a check (8 atoms, 1,536 k-points, spin-polarised): 86 s on 16 vCPUs (Intel Xeon).", "Our DFT code, r²SCAN single point (8 atoms, 810 k-points, spin-polarised): 23 s on 16 vCPUs (AMD EPYC).", "Together these used 53 vCPU-minutes."]}}